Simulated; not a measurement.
{"formula": "TiPd3", "space_group": "P6_3/mmc", "property": "dilute substitutional solute", "of": {"solute": "V"}, "method": {"name": "r²SCAN supercell, relaxed in a fixed cell and corrected for its strain", "program": "dft", "known_error": "In pure non-magnetic metals, plain r²SCAN missed 22 measured heats of solution by 0.13 eV on average and up to 0.5, 32 changes of volume by 0.6 Å³ and up to 3.8, with transition metals' the worst, and 18 bindings with a vacancy by 0.07 eV and up to 0.2, and all three heats at saturation were 0.3 to 0.7 eV too high; no compound was checked."}, "notes": ["One atom of V took the place of one of Ti or Pd in a supercell of 48 atoms that repeats every 9.5 Å, and the atoms were relaxed in the fixed cell. Each of four unlike sites was calculated.", "An element's sites are numbered in the order in which the structure lists them."], "caution": "Some of these results are doubtful; see the notes after them.", "structure": {"cell": {"a": 5.506, "c": 8.993}, "sites": [["Ti", "2a", 0, 0, 0], ["Ti", "2c", "1/3", "2/3", 0.25], ["Pd", "6g", 0.5, 0, 0], ["Pd", "6h", 0.8336, 0.6672, 0.25]], "relaxed_in": "r²SCAN", "starting_structure": "a calculated one from the Materials Project"}, "values": {"replaces": "Ti", "site": ["Ti", "2c", "1/3", "2/3", 0.25], "heat_of_solution_from_its_element_eV": -0.75, "chemical_potential_of_the_replaced_atom_for_that_heat_from_its_element_eV": -2.16, "heat_of_solution_at_saturation_eV": -0.11, "change_of_volume_Å3_per_solute_atom": 0.3, "solute_moment_μB": 2.1}, "ground_state": {"method": "r²SCAN", "program": "dft", "energy_above_hull_meV_per_atom": 0, "magnetic_order": "none"}, "notes_on_the_results": {"notes": ["Those differ slightly, which adds to the error of any difference between the runs, and can by itself fail a check.", "Its heat of solution on Ti2 is −0.75 eV, counted from bcc V (space group Im-3m), so dissolving it gives off heat. That is for the growth of the host that favours the solute most, with a chemical potential, counted from the element at 0 K, of −2.16 eV for Ti, in equilibrium with solid TiPd₅ (structure by analogy). The heat would be −0.72 eV on Ti1, 0.36 eV on Pd2 and 0.41 eV on Pd1, in the growth that favours each. So those differences needn't be site preferences. The V prefers the site of Ti2 to that of Pd2 by 1.65 eV where the host is grown poorest in Ti, and the site of Pd2 to that of Ti2 by 0.51 eV where it is poorest in Pd. At saturation the heat on Ti2 is −0.11 eV, with chemical potentials, counted from the elements at 0 K, of −0.64 eV for V and −2.16 eV for Ti, in equilibrium with solid VPd₃ from the Materials Project. With little or no cost even then, it may dissolve far beyond the dilute limit, or form a compound that isn't listed.", "With the V on Ti2, relaxing moves the nearest atoms: 12 Pd by 0.02 Å outwards. The V stays on the site, and as nearest neighbours has 12 Pd at 2.77 Å. By the cell's stress and the host's bulk modulus, each atom of V would swell the crystal by 0.3 Å³, or 2% of a mean atom's volume. The V has a moment of 2.11 μB. A real solute's may fluctuate or be screened, which this calculation can't show, and its size and heat depend on it. The cell has a net moment of 2.52 μB, along the solute's.", "On Ti1 the V would change the volume by −0.3 Å³, has a moment of 1.79 μB, and has 12 Pd at 2.76 Å. On Pd2 it would change the volume by +1.4 Å³, has a moment of 2.21 μB, and has 8 Pd at 2.69 to 2.77 Å and 4 Ti at 2.81 to 2.84 Å. On Pd1 it would change the volume by +1.3 Å³, has a moment of 2.26 μB, and has 8 Pd at 2.73 Å and 4 Ti at 2.81 Å.", "No site between the atoms was calculated. Each cell was relaxed again after the V had been pushed 0.3 Å off its place, so that no symmetry could hold it. That lowered the cell's energy by 0.08 eV for the lone V on Ti1, and the results above are for that form. A lower form may still have been missed. Zero-point motion and the entropy of vibrations are left out."]}, "run_times": {"this_property": ["Choice of a supercell: 2 s on 16 vCPUs (AMD EPYC).", "r²SCAN single point (16 atoms, 648 k-points): 96 s on 4 vCPUs (Intel Xeon Platinum 8175M).", "r²SCAN single point, 9 runs: from 15 s (16 atoms, 648 k-points) to 7.6 min (48 atoms, 6×6×6 k-mesh, spin-polarised) on 16 vCPUs (AMD EPYC), summing to 26 min.", "r²SCAN single point (48 atoms, 6×6×6 k-mesh, spin-polarised): 11 min on 32 vCPUs (AMD EPYC).", "r²SCAN relaxation in a fixed cell, 16 runs (48 atoms, 25 k-points): from 14 s (3 steps) to 7.4 min (spin-polarised, 5 steps) on 16 vCPUs (AMD EPYC), summing to 26 min.", "r²SCAN single point, 2 runs (48 atoms, spin-polarised): 87 s (25 k-points) and 20 min (6×6×6 k-mesh) on 16 vCPUs (AMD EPYC).", "r²SCAN relaxation in a fixed cell (48 atoms, 25 k-points, spin-polarised, 3 steps): 3.2 min on 16 vCPUs (AMD EPYC).", "Together these used 27 vCPU-hours.", "Its runs, timed or not, include those on the perfect crystal, but not any shared ones behind its elements' energies and its competing phases."]}}